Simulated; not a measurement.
{"formula": "Ba4Ta2O9", "space_group": "P6_3/m", "property": "point defect", "of": {"defect": "interstitial H"}, "method": {"name": "HSE06 supercell at one k-point, with the atoms held where r²SCAN left them after a search in PBEsol, and corrected for its size", "program": "VASP 6.6.1, with our DFT code for the band gap and the permittivities, and pydefect 0.10.1 for the correction", "known_error": "Hydrogen's levels were 0.09 eV from measured ones on average in eight semiconductors, though in wide gaps it came out deep where a shallow state is also seen."}, "notes": ["Charges from +1 to −1 were calculated, in a supercell of 90 atoms whose images lie 10.6 Å apart. There, at one mean-value k-point, away from Γ, VASP relaxed twelve defect structures with PBEsol, and then, with r²SCAN, the best at each charge that the defect held. A relaxation stops, often at its first step in the second functional, once it is predicted to gain under 4 meV more in the first or 8 meV in the second, and that gain is counted. One that runs out of steps may have up to 50 meV left. The size correction (after Kumagai and Oba) uses a static permittivity of 13.6 to 18.7 by axis.", "VASP then ran HSE06 on three of the defect's structures and on the perfect cell, with the atoms held. Those are the states that were stable in r²SCAN or might become so, and the hybrid hasn't tested any other charge. The valence-band top is the perfect cell's highest level, moved by r²SCAN's step from its k-point to the true top, and the gap of 5.6 eV is HSE06's by our DFT code. These values leave out spin–orbit coupling, which hardly changes the ground state's gap.", "Only its likeliest places were calculated, so a lower one may have been missed. Only the nearest neighbours are listed, so longer bonds may be left out.", "In such a compound of Ta, HSE06's gap may be too wide as well as too narrow, and the levels' depths err with it.", "The remaining notes are on the crystal's structure and ground state.", "In a wide-gap oxide of Ti, V, Nb, Ta, Mo or W, the gap in r²SCAN is typically 0 to 15% below the measured edge of absorption, by our tests."], "values": {"host_band_gap_eV": 5.59, "stable_charges": [1, -1], "transition_levels": [{"charges": "+1/-1", "above_valence_band_eV": 3.57, "below_conduction_band_eV": 2.02}]}, "structure": {"cell": {"a": 6.095, "c": 16.528}, "sites": [["Ba", "2a", 0, 0, 0.25], ["Ba", "2b", 0, 0, 0], ["Ba", "4f", "1/3", "2/3", 0.1336], ["Ta", "4f", "1/3", "2/3", 0.6596], ["O", "6h", 0.4738, 0.046, 0.25], ["O", "12i", 0.1089, 0.3562, 0.6084]], "relaxed_in": "r²SCAN", "starting_structure": "a calculated one from the Materials Project"}, "ground_state": {"method": "r²SCAN", "program": "our DFT code", "energy_above_hull_meV_per_atom": 0, "magnetic_order": "none"}, "notes_on_the_results": {"notes": ["As the Fermi level rises through the gap, the defect's charge goes from +1 to −1. (+1/−1) lies 3.57 eV above the valence-band top and 2.02 eV below the conduction-band bottom. It takes more than one electron at once (negative U), and there the charge 0 lies 1.00 eV higher.", "Counting from the valence-band top, the study from r²SCAN's energies, in the same gap, has (+1/−1) at 3.44 eV.", "At a charge of +1, it has 1 O at 0.98 Å. At a charge of −1, it has 4 O at 2.67 to 2.90 Å and 4 Ba at 2.70 to 2.80 Å.", "The remaining notes are on the crystal's structure and ground state.", "The crystal's relaxation began in space group P2_1/c with 60 atoms in the primitive cell, and ended within 0.03 Å of the higher symmetry of space group P6_3/m."]}, "run_times": {"this_property": ["Our DFT code, HSE06 single point with band energies (30 atoms, 18 k-points, bands at 1 k-point): 2.2 min on 16 vCPUs (AMD EPYC).", "Our DFT code, r²SCAN single point with band energies (30 atoms, 50 k-points, bands at 4 k-points): 20 s on 4 vCPUs (AMD EPYC).", "Our DFT code, r²SCAN DFPT Γ-point phonons, permittivity and Born charges with their ground state (30 atoms, 32 k-points, further k-points of its own for the field's response): 2.1 min on 16 vCPUs (AMD EPYC).", "pydefect, finite-size charge corrections, 14 runs: 2 to 4 s each on 4 vCPUs (AMD EPYC), summing to 47 s.", "Its runs, timed or not, include those on the perfect crystal, and the semilocal search for the defect's structures."]}}